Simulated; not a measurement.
{"formula": "RbBePaSe4", "space_group": "P2_1/m", "property": "relaxed structure and formation energy", "method": {"name": "r²SCAN+rVV10", "program": "dft", "known_error": "On compounds of Pa to Cm in our tests, with or without rVV10, it missed over 50 measured formation enthalpies by 0.07 to 0.08 eV per atom and 147 volumes by 2.2% on average. Its competing phases and elements may have used any of our builds. Put on one zero, their energies agreed within 0.13 meV per atom in nine of ten, but about one magnetic run in fifty ended in another state."}, "notes": ["A learned potential took the relaxation's first steps, and DFT finished it. No distortion of lower symmetry was looked for, except any that an order of spins or orbitals brings, so the crystal may be unstable against one.", "The values with spin–orbit coupling rest on a further run, with no atom moved. All the others leave it out. With Pa to Cm we haven't tested the coupling's effect on the formation energy against measurement, and it can differ much between functionals and between programs.", "The hull is built from a list of measured and predicted phases of these elements, in the same method. Most of those were relaxed by a learned potential and then loosely by DFT, which in a few left the potential's cell as it was.", "In our tests the cohesive energies of Th to Cm missed by up to 1 eV per atom.", "A label such as Se1 counts that element's sites, in the structure's order.", "The formation energy is relative to bcc Rb, hcp Be, tetragonal Pa and trigonal Se.", "Our list of phases has no other structure of this formula, so none was compared.", "Few compounds of Pa have been made, so a missing competing phase is likelier than usual.", "Protactinium has no stable isotope, so this crystal is radioactive.", "With spin–orbit coupling a gap in r²SCAN+rVV10 is usually too narrow, so it needn't be nearer the real one than the gap without."], "caution": "Some of these results are doubtful; see the notes after them.", "values": {"formation_energy_eV_per_atom": -1.381, "energy_above_hull_meV_per_atom": 29, "cohesive_energy_eV_per_atom": 4.58, "band_gap_eV": 0.78, "gap_is_direct": true, "least_direct_gap_eV": 0.78, "density_g_per_cm3": 5.77, "volume_Å3_per_atom": 26.37, "magnetic_order": "none", "formation_energy_with_spin_orbit_eV_per_atom": -1.391, "band_gap_with_spin_orbit_eV": 0.58, "least_direct_gap_with_spin_orbit_eV": 0.58, "dimensions_of_bonding": 3, "is_polar": false, "nearest_neighbours_Å": {"Be–Se": 2.2, "Pa–Se": 2.74, "Rb–Se": 3.3}, "neighbours": {"Rb": "9 Se at 3.30 to 3.91 Å and 1 Be at 3.77 Å", "Be": "4 Se (1 at 2.20, 1 at 2.21 and 2 at 2.24 Å) [BeSe₄ tetrahedron, angles 101 to 113°]", "Pa": "8 Se (6 at 2.74 to 2.90 and 2 at 3.56 Å) and 2 Be at 3.25 and 3.37 Å [1 more Se at 4.06 Å]", "Se1": "1 Be at 2.20 Å, 3 Pa (1 at 2.75 and 2 at 3.56 Å) and 1 Rb at 3.30 Å", "Se2": "1 Be at 2.21 Å, 1 Pa at 2.74 Å and 4 Rb (2 at 3.55, 1 at 3.56 and 1 at 3.91 Å)", "Se3": "1 Be at 2.24 Å, 2 Pa at 2.83 and 2.90 Å and 2 Rb at 3.50 and 3.65 Å"}, "lowest_mixture_of_other_formulas": [{"formula": "RbPaSe3", "space_group": "Cmcm", "share_of_atoms": 0.714, "formation_energy_eV_per_atom": -1.597, "structure_is_from": "our own calculations"}, {"formula": "BeSe", "space_group": "F-43m", "share_of_atoms": 0.286, "formation_energy_eV_per_atom": -0.943, "structure_is_from": "the Materials Project"}], "energy_above_that_mixture_meV_per_atom": 29}, "structure": {"cell": {"a": 6.362, "b": 6.681, "c": 9.235, "beta": 109.89}, "sites": [["Rb", "2e", 0.1938, 0.25, 0.4474], ["Be", "2e", 0.1196, 0.25, 0.8358], ["Pa", "2e", 0.6819, 0.25, 0.9425], ["Se", "2e", 0.139, 0.25, 0.0788], ["Se", "2e", 0.7731, 0.25, 0.673], ["Se", "4f", 0.318, 0.5077, 0.7968]], "relaxed_in": "r²SCAN+rVV10", "before_relaxation": {"source": "a calculated one from the Alexandria database", "space_group": "P2_1/m", "cell": {"a": 6.416, "b": 6.759, "c": 9.499, "beta": 109.59}, "sites": [["Rb", "2e", 0.2004, 0.25, 0.4473], ["Be", "2e", 0.1224, 0.25, 0.8431], ["Pa", "2e", 0.6819, 0.25, 0.9446], ["Se", "2e", 0.1368, 0.25, 0.0791], ["Se", "2e", 0.7787, 0.25, 0.6829], ["Se", "4f", 0.3194, 0.5064, 0.8024]]}}, "notes_on_the_results": {"notes": ["Through its 4 Se, Be shares edges with 4 Pa. Through its 8 Se, Pa shares edges with 4 Be and 4 Pa, and corners with 2 Pa. That count leaves out Rb.", "No moments survive from a start with parallel spins.", "The band gap is direct, at Γ.", "Spin–orbit coupling changes the gap by at most a third, and on average narrows the direct gaps by under a third of the least one, so the bands are taken not to be inverted by it.", "At its size, the gap in r²SCAN+rVV10 is typically 20 to 40% too narrow, by our tests, and can be under half the real one."]}, "run_times": {"relaxation_and_ground_state": ["The learned potential PET-MAD, first guess at the structure, which DFT may not use (14 atoms): 16 s on 4 vCPUs (AMD EPYC).", "r²SCAN+rVV10 single point, 2 runs (14 atoms): 22 s (36 k-points) and 40 s (24 k-points, spin-polarised) on 4 vCPUs (Intel Xeon).", "r²SCAN+rVV10 single point, 2 runs (14 atoms): 12 s (120 k-points) and 19 s (128 k-points) on 16 vCPUs (Intel Xeon).", "r²SCAN+rVV10 relaxation (14 atoms, 60 k-points, 6 steps): 11 s on 16 vCPUs (Intel Xeon).", "r²SCAN+rVV10 single point with band energies, 2 runs (14 atoms, 72 k-points): 9 s (bands at 24 k-points) and 25 s (bands at 135 k-points) on 16 vCPUs.", "r²SCAN+rVV10+SOC single point with band energies, 2 runs (14 atoms, 36 k-points): 30 s (bands at 15 k-points) and 30 s (with a search for the band edges over many further k-points) on 16 vCPUs (Intel Xeon).", "Together these used 41 vCPU-minutes."]}}